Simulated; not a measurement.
{"material": "amorphous In₀.₅Mg₀.₅O₀.₇₆N₀.₃₃ on GaN", "family": "amorphous insulators on GaN and silicon carbide", "design": {"channel": "GaN", "host": "Mg", "guest": "In", "share": 0.5, "nitrogen": 0.3}, "what": "one periodic stack of amorphous In₀.₅Mg₀.₅O₀.₇₆N₀.₃₃ and GaN(0001), with two interfaces", "formula": "Ga120In33Mg33H18N143O57", "method": "Quenched from the melt with the learned potential PET-MAD, and partly relaxed in r²SCAN with the channel's inner planes held. The barriers use this stack's line-up, HSE06 edges for the channel, and dielectric-dependent PBE0 edges for the vibrating glass. The channel is two mirrored halves, whose backs are capped with hydrogen and face each other across a gap.", "check_against_measurements": {"summary": "Barriers for holes were compared with 18 photoemission values from three groups, mostly of simple oxides on GaN. A change of insulator within one group's values was 0.63 eV off, against 1.03 eV for predicting no change, but among the metal oxides alone it was hardly better than predicting no change. Barriers for electrons failed the same check (1.6 eV off, no better than no change), and oxynitrides, the interface's own dipole and the other properties are unchecked.", "properties": {"barrier for holes": {"bar": "missed, with an error in a change of 0.63 eV, where 0.5 was allowed and predicting no change gives 1.03", "least_change_taken_as_resolved": "0.65 eV"}}, "failed": {"barrier for electrons": "an error in a change of 1.63 eV, against a bar of 0.50 and 1.60 for predicting no change"}}, "known_limit": "Against 12 measured cases on GaN and SiC, ten of this method's conduction edges were within about 0.8 eV, as often high as low. MgO's was about 3 eV too low, and that of an oxide of Al and Ti 1.5 eV too high. So a change in the barrier for electrons between insulators was no better than predicting none.", "caveats": ["By our own rule, a cell is partly crystallised if its cations' strongest Bragg peak is over half a perfect crystal's. Glassy ones have 0.15 to 0.4 of it, and some lie between.", "The hybrid's gaps of these glasses can miss those of real films by about 2 eV either way. Silica's is 9.9 eV against a measured 8.9 (Afanas'ev and Stesmans, 2000), and MgO's barriers on GaN are 2.3 eV for holes and 0.1 for electrons, against a measured 1.2 and 2.8 (Supardan and colleagues, 2019)."], "why_null": "On GaN, this method put the conduction edge about 3 eV too low for MgO, and 1.5 eV too high for an oxide of Al and Ti, so it gives no barrier for electrons for insulators like those.", "against_photoemission": "This very pair wasn't compared. In the check's MgO on GaN, the insulator's conduction edge over the channel's valence edge is 2.91 eV below one group's measured value, and the barrier for holes is 1.12 eV above one group's measured value. Nitrogen moves the valence edge, and this design may miss by another amount.", "quench_ps": 13.8, "partly_crystallised": false, "strongest_bragg_peak_of_the_cations": 0.239, "barriers_ev": {"electrons": null, "holes": -0.023}, "r2scan_gap_at_one_k_point_ev": 0.537, "largest_force_left_ev_angstrom": 0.101, "structure_from_learned_potential": {"lattice_angstrom": [[9.567, 5.524, 0.0], [-9.567, 5.524, 0.0], [0.0, 0.0, 50.047]], "sites_fractional": [["Ga", 0.0003, 0.4992, 0.5606], ["Ga", 0.1657, 0.8333, 0.5606], ["Ga", 0.998, 0.0, 0.5603], ["Ga", 0.1702, 0.3369, 0.56], ["Ga", 0.3315, 0.6673, 0.562], ["Ga", 0.3262, 0.1639, 0.561], ["Ga", 0.503, 0.5016, 0.559], ["Ga", 0.6646, 0.8307, 0.5588], ["Ga", 0.4959, 0.9986, 0.5593], ["Ga", 0.6634, 0.3302, 0.5599], ["Ga", 0.8352, 0.6653, 0.5621], ["Ga", 0.8287, 0.1641, 0.5595], ["N", 0.1659, 0.6662, 0.5481], ["N", 0.3305, 0.9996, 0.5474], ["N", 0.1622, 0.1667, 0.5473], ["N", 0.3349, 0.5035, 0.5477], ["N", 0.4969, 0.8315, 0.5476], ["N", 0.4968, 0.3304, 0.5477], ["N", 0.6699, 0.6668, 0.547], ["N", 0.8319, 0.9995, 0.5475], ["N", 0.664, 0.1646, 0.5472], ["N", 0.8322, 0.4967, 0.548], ["N", 0.0002, 0.8348, 0.5479], ["N", 0.9985, 0.3312, 0.5482], ["Ga", 0.1669, 0.6667, 0.509], ["Ga", 0.3326, 0.0, 0.5087], ["Ga", 0.1661, 0.1665, 0.5086], ["Ga", 0.3336, 0.501, 0.5088], ["Ga", 0.4991, 0.8325, 0.5087], ["Ga", 0.4994, 0.3326, 0.5087], ["Ga", 0.6678, 0.6666, 0.5085], ["Ga", 0.8337, 0.0, 0.5085], ["Ga", 0.6664, 0.1666, 0.5083], ["Ga", 0.8334, 0.5, 0.509], ["Ga", 0.9998, 0.8333, 0.509], ["Ga", 0.0001, 0.3333, 0.5089], ["N", 0.0, 0.5, 0.4959], ["N", 0.1667, 0.8333, 0.4959], ["N", 0.0, 0.0, 0.4959], ["N", 0.1667, 0.3333, 0.4959], ["N", 0.3333, 0.6667, 0.4959], ["N", 0.3333, 0.1667, 0.4959], ["N", 0.5, 0.5, 0.4959], ["N", 0.6667, 0.8333, 0.4959], ["N", 0.5, 0.0, 0.4959], ["N", 0.6667, 0.3333, 0.4959], ["N", 0.8333, 0.6667, 0.4959], ["N", 0.8333, 0.1667, 0.4959], ["Ga", 0.0, 0.5, 0.4568], ["Ga", 0.1667, 0.8333, 0.4568], ["Ga", 0.0, 0.0, 0.4568], ["Ga", 0.1667, 0.3333, 0.4568], ["Ga", 0.3333, 0.6667, 0.4568], ["Ga", 0.3333, 0.1667, 0.4568], ["Ga", 0.5, 0.5, 0.4568], ["Ga", 0.6667, 0.8333, 0.4568], ["Ga", 0.5, 0.0, 0.4568], ["Ga", 0.6667, 0.3333, 0.4568], ["Ga", 0.8333, 0.6667, 0.4568], ["Ga", 0.8333, 0.1667, 0.4568], ["N", 0.1667, 0.6667, 0.444], ["N", 0.3333, 1.0, 0.444], ["N", 0.1667, 0.1667, 0.444], ["N", 0.3333, 0.5, 0.444], ["N", 0.5, 0.8333, 0.444], ["N", 0.5, 0.3333, 0.444], ["N", 0.6667, 0.6667, 0.444], ["N", 0.8333, 1.0, 0.444], ["N", 0.6667, 0.1667, 0.444], ["N", 0.8333, 0.5, 0.444], ["N", 0.0, 0.8333, 0.444], ["N", 1.0, 0.3333, 0.444], ["Ga", 0.1667, 0.6667, 0.4049], ["Ga", 0.3333, 1.0, 0.4049], ["Ga", 0.1667, 0.1667, 0.4049], ["Ga", 0.3333, 0.5, 0.4049], ["Ga", 0.5, 0.8333, 0.4049], ["Ga", 0.5, 0.3333, 0.4049], ["Ga", 0.6667, 0.6667, 0.4049], ["Ga", 0.8333, 1.0, 0.4049], ["Ga", 0.6667, 0.1667, 0.4049], ["Ga", 0.8333, 0.5, 0.4049], ["Ga", 0.0, 0.8333, 0.4049], ["Ga", 1.0, 0.3333, 0.4049], ["N", 0.0, 0.5, 0.3922], ["N", 0.1667, 0.8333, 0.3922], ["N", 0.0, 0.0, 0.3922], ["N", 0.1667, 0.3333, 0.3922], ["N", 0.3333, 0.6667, 0.3922], ["N", 0.3333, 0.1667, 0.3922], ["N", 0.5, 0.5, 0.3922], ["N", 0.6667, 0.8333, 0.3922], ["N", 0.5, 0.0, 0.3922], ["N", 0.6667, 0.3333, 0.3922], ["N", 0.8333, 0.6667, 0.3922], ["N", 0.8333, 0.1667, 0.3922], ["Ga", 0.0, 0.5, 0.353], ["Ga", 0.1667, 0.8333, 0.353], ["Ga", 0.0, 0.0, 0.353], ["Ga", 0.1667, 0.3333, 0.353], ["Ga", 0.3333, 0.6667, 0.353], ["Ga", 0.3333, 0.1667, 0.353], ["Ga", 0.5, 0.5, 0.353], ["Ga", 0.6667, 0.8333, 0.353], ["Ga", 0.5, 0.0, 0.353], ["Ga", 0.6667, 0.3333, 0.353], ["Ga", 0.8333, 0.6667, 0.353], ["Ga", 0.8333, 0.1667, 0.353], ["N", 0.1667, 0.6667, 0.3403], ["N", 0.3333, 1.0, 0.3403], ["N", 0.1667, 0.1667, 0.3403], ["N", 0.3333, 0.5, 0.3403], ["N", 0.5, 0.8333, 0.3403], ["N", 0.5, 0.3333, 0.3403], ["N", 0.6667, 0.6667, 0.3403], ["N", 0.8333, 1.0, 0.3403], ["N", 0.6667, 0.1667, 0.3403], ["N", 0.8333, 0.5, 0.3403], ["N", 0.0, 0.8333, 0.3403], ["N", 1.0, 0.3333, 0.3403], ["H", 0.3333, 1.0, 0.3199], ["H", 0.1667, 0.1667, 0.3199], ["H", 0.3333, 0.5, 0.3199], ["H", 0.5, 0.8333, 0.3199], ["H", 0.6667, 0.6667, 0.3199], ["H", 0.6667, 0.1667, 0.3199], ["H", 0.8333, 0.5, 0.3199], ["H", 0.0, 0.8333, 0.3199], ["H", 1.0, 0.3333, 0.3199], ["Ga", 0.003, 0.5033, 0.9969], ["Ga", 0.1709, 0.8323, 0.0005], ["Ga", 0.9962, 0.993, 0.0017], ["Ga", 0.1709, 0.3366, 0.0024], ["Ga", 0.3413, 0.6703, 0.9999], ["Ga", 0.3318, 0.1615, 0.0022], ["Ga", 0.5047, 0.4996, 0.9979], ["Ga", 0.6694, 0.831, 0.999], ["Ga", 0.5064, 0.0009, 0.9996], ["Ga", 0.67, 0.331, 0.9994], ["Ga", 0.8316, 0.6604, 0.0034], ["Ga", 0.843, 0.1709, 0.9992], ["N", 0.1706, 0.6663, 0.0122], ["N", 0.3372, 0.9971, 0.013], ["N", 0.1641, 0.1631, 0.0132], ["N", 0.34, 0.5026, 0.013], ["N", 0.5061, 0.8358, 0.0127], ["N", 0.5015, 0.3307, 0.0123], ["N", 0.6659, 0.6651, 0.0135], ["N", 0.8334, 0.9984, 0.013], ["N", 0.6719, 0.1665, 0.0124], ["N", 0.8355, 0.4943, 0.0132], ["N", 0.0034, 0.8304, 0.0133], ["N", 0.0051, 0.3397, 0.013], ["Ga", 0.1666, 0.6655, 0.0513], ["Ga", 0.3342, 0.9992, 0.0521], ["Ga", 0.1661, 0.1663, 0.0523], ["Ga", 0.3352, 0.501, 0.0518], ["Ga", 0.5011, 0.8338, 0.0516], ["Ga", 0.5012, 0.3342, 0.0515], ["Ga", 0.6654, 0.6665, 0.052], ["Ga", 0.8326, 0.9998, 0.0518], ["Ga", 0.6675, 0.1668, 0.0514], ["Ga", 0.834, 0.4981, 0.0519], ["Ga", 0.0009, 0.8332, 0.0524], ["Ga", 0.0001, 0.3346, 0.0517], ["N", 0.0, 0.5, 0.0647], ["N", 0.1667, 0.8333, 0.0647], ["N", 0.0, 0.0, 0.0647], ["N", 0.1667, 0.3333, 0.0647], ["N", 0.3333, 0.6667, 0.0647], ["N", 0.3333, 0.1667, 0.0647], ["N", 0.5, 0.5, 0.0647], ["N", 0.6667, 0.8333, 0.0647], ["N", 0.5, 0.0, 0.0647], ["N", 0.6667, 0.3333, 0.0647], ["N", 0.8333, 0.6667, 0.0647], ["N", 0.8333, 0.1667, 0.0647], ["Ga", 0.0, 0.5, 0.1038], ["Ga", 0.1667, 0.8333, 0.1038], ["Ga", 0.0, 0.0, 0.1038], ["Ga", 0.1667, 0.3333, 0.1038], ["Ga", 0.3333, 0.6667, 0.1038], ["Ga", 0.3333, 0.1667, 0.1038], ["Ga", 0.5, 0.5, 0.1038], ["Ga", 0.6667, 0.8333, 0.1038], ["Ga", 0.5, 0.0, 0.1038], ["Ga", 0.6667, 0.3333, 0.1038], ["Ga", 0.8333, 0.6667, 0.1038], ["Ga", 0.8333, 0.1667, 0.1038], ["N", 0.1667, 0.6667, 0.1166], ["N", 0.3333, 1.0, 0.1166], ["N", 0.1667, 0.1667, 0.1166], ["N", 0.3333, 0.5, 0.1166], ["N", 0.5, 0.8333, 0.1166], ["N", 0.5, 0.3333, 0.1166], ["N", 0.6667, 0.6667, 0.1166], ["N", 0.8333, 1.0, 0.1166], ["N", 0.6667, 0.1667, 0.1166], ["N", 0.8333, 0.5, 0.1166], ["N", 0.0, 0.8333, 0.1166], ["N", 1.0, 0.3333, 0.1166], ["Ga", 0.1667, 0.6667, 0.1557], ["Ga", 0.3333, 1.0, 0.1557], ["Ga", 0.1667, 0.1667, 0.1557], ["Ga", 0.3333, 0.5, 0.1557], ["Ga", 0.5, 0.8333, 0.1557], ["Ga", 0.5, 0.3333, 0.1557], ["Ga", 0.6667, 0.6667, 0.1557], ["Ga", 0.8333, 1.0, 0.1557], ["Ga", 0.6667, 0.1667, 0.1557], ["Ga", 0.8333, 0.5, 0.1557], ["Ga", 0.0, 0.8333, 0.1557], ["Ga", 1.0, 0.3333, 0.1557], ["N", 0.0, 0.5, 0.1685], ["N", 0.1667, 0.8333, 0.1685], ["N", 0.0, 0.0, 0.1685], ["N", 0.1667, 0.3333, 0.1685], ["N", 0.3333, 0.6667, 0.1685], ["N", 0.3333, 0.1667, 0.1685], ["N", 0.5, 0.5, 0.1685], ["N", 0.6667, 0.8333, 0.1685], ["N", 0.5, 0.0, 0.1685], ["N", 0.6667, 0.3333, 0.1685], ["N", 0.8333, 0.6667, 0.1685], ["N", 0.8333, 0.1667, 0.1685], ["Ga", 0.0, 0.5, 0.2076], ["Ga", 0.1667, 0.8333, 0.2076], ["Ga", 0.0, 0.0, 0.2076], ["Ga", 0.1667, 0.3333, 0.2076], ["Ga", 0.3333, 0.6667, 0.2076], ["Ga", 0.3333, 0.1667, 0.2076], ["Ga", 0.5, 0.5, 0.2076], ["Ga", 0.6667, 0.8333, 0.2076], ["Ga", 0.5, 0.0, 0.2076], ["Ga", 0.6667, 0.3333, 0.2076], ["Ga", 0.8333, 0.6667, 0.2076], ["Ga", 0.8333, 0.1667, 0.2076], ["N", 0.1667, 0.6667, 0.2204], ["N", 0.3333, 1.0, 0.2204], ["N", 0.1667, 0.1667, 0.2204], ["N", 0.3333, 0.5, 0.2204], ["N", 0.5, 0.8333, 0.2204], ["N", 0.5, 0.3333, 0.2204], ["N", 0.6667, 0.6667, 0.2204], ["N", 0.8333, 1.0, 0.2204], ["N", 0.6667, 0.1667, 0.2204], ["N", 0.8333, 0.5, 0.2204], ["N", 0.0, 0.8333, 0.2204], ["N", 1.0, 0.3333, 0.2204], ["H", 0.3333, 1.0, 0.2407], ["H", 0.1667, 0.1667, 0.2407], ["H", 0.3333, 0.5, 0.2407], ["H", 0.5, 0.8333, 0.2407], ["H", 0.6667, 0.6667, 0.2407], ["H", 0.6667, 0.1667, 0.2407], ["H", 0.8333, 0.5, 0.2407], ["H", 0.0, 0.8333, 0.2407], ["H", 1.0, 0.3333, 0.2407], ["O", 0.9483, 0.5023, 0.8512], ["O", 0.2038, 0.499, 0.9211], ["N", 0.3641, 0.5404, 0.6465], ["In", 0.8284, 0.9691, 0.8339], ["In", 0.1562, 0.9917, 0.6194], ["O", 0.4972, 0.0336, 0.8747], ["Mg", 0.9521, 0.5486, 0.6741], ["N", 0.3318, 0.9858, 0.6456], ["O", 0.3812, 0.4038, 0.7931], ["Mg", 0.9738, 0.8114, 0.7893], ["Mg", 0.1773, 0.4968, 0.6214], ["Mg", 0.519, 0.8378, 0.9364], ["O", 0.6612, 0.4734, 0.7449], ["N", 0.0299, 0.4386, 0.6929], ["O", 0.3585, 0.8534, 0.7519], ["O", 0.185, 0.2332, 0.67], ["O", 0.8472, 0.9096, 0.8749], ["In", 0.5313, 0.7243, 0.6684], ["In", 0.4161, 0.7019, 0.8337], ["Mg", 0.8469, 0.3207, 0.8676], ["In", 0.9811, 0.3988, 0.7337], ["Mg", 0.0059, 0.1866, 0.6107], ["O", 0.8519, 0.7725, 0.7565], ["O", 0.1393, 0.905, 0.8945], ["O", 0.8689, 0.6485, 0.6951], ["Mg", 0.1715, 0.6845, 0.7614], ["In", 0.281, 0.9865, 0.7396], ["O", 0.6581, 0.3148, 0.5976], ["Mg", 0.1636, 0.0263, 0.8337], ["In", 0.347, 0.9991, 0.9392], ["Mg", 0.5027, 0.6654, 0.614], ["Mg", 0.2986, 0.8671, 0.8803], ["Mg", 0.1503, 0.158, 0.9525], ["Mg", 0.7565, 0.9632, 0.7092], ["N", 0.2719, 0.6673, 0.8017], ["Mg", 0.727, 0.8405, 0.7666], ["Mg", 0.6547, 0.9915, 0.8778], ["Mg", 0.3409, 0.5092, 0.9491], ["Mg", 0.6327, 0.704, 0.8724], ["Mg", 0.57, 0.5219, 0.7744], ["Mg", 0.154, 0.8473, 0.6682], ["O", 0.5315, 0.6695, 0.7618], ["Mg", 0.8217, 0.8244, 0.6127], ["In", 0.2346, 0.5923, 0.701], ["Mg", 0.0125, 0.6604, 0.6152], ["In", 0.6287, 0.3267, 0.6722], ["O", 0.8183, 0.1525, 0.5977], ["In", 0.0257, 0.3472, 0.943], ["O", 0.1792, 0.345, 0.5972], ["O", 0.6775, 0.8304, 0.9616], ["O", 0.3602, 0.6823, 0.9631], ["O", 0.1751, 0.834, 0.9619], ["In", 0.3207, 0.3422, 0.8374], ["O", 0.6454, 0.4314, 0.7985], ["O", 0.1089, 0.6756, 0.6495], ["In", 0.1172, 0.6653, 0.8329], ["In", 0.9319, 0.7809, 0.8801], ["O", 0.663, 0.832, 0.5958], ["O", 0.4135, 0.1862, 0.7521], ["O", 0.8255, 0.6483, 0.9672], ["Mg", 0.9709, 0.7495, 0.7288], ["Mg", 0.687, 0.5983, 0.7148], ["O", 0.9852, 0.0046, 0.599], ["O", 0.6588, 0.3002, 0.8529], ["O", 0.5464, 0.4321, 0.695], ["O", 0.6843, 0.7022, 0.6413], ["N", 0.8667, 0.1734, 0.9623], ["O", 0.2731, 0.6874, 0.8651], ["N", 0.4303, 0.5389, 0.8547], ["In", 0.7702, 0.5019, 0.8338], ["In", 0.4615, 0.9698, 0.6769], ["O", 0.187, 0.338, 0.9652], ["O", 0.3338, 0.6715, 0.5996], ["O", 0.6607, 0.3206, 0.9613], ["O", 0.0108, 0.899, 0.6529], ["O", 0.5258, 0.6736, 0.9094], ["In", 0.6946, 0.0942, 0.7762], ["O", 0.4891, 0.3373, 0.6408], ["O", 0.6085, 0.8448, 0.8494], ["O", 0.8336, 0.1407, 0.8591], ["In", 0.4696, 0.1538, 0.618], ["N", 0.8426, 0.6792, 0.9167], ["O", 0.4939, 0.9954, 0.5965], ["N", 0.5967, 0.16, 0.6962], ["N", 0.3096, 0.166, 0.5982], ["O", 0.9916, 0.9792, 0.9635], ["Mg", 0.3361, 0.8352, 0.6189], ["O", 0.0031, 0.3102, 0.6378], ["In", 0.9918, 0.8086, 0.9453], ["N", 0.5245, 0.0897, 0.7961], ["O", 0.7595, 0.645, 0.8571], ["Mg", 0.2052, 0.6756, 0.9429], ["In", 0.4912, 0.103, 0.8369], ["Mg", 0.9593, 0.112, 0.8835], ["In", 0.6999, 0.1575, 0.9393], ["In", 0.3279, 0.5633, 0.8884], ["N", 0.795, 0.4491, 0.6469], ["Mg", 0.4812, 0.3074, 0.9501], ["N", 0.0151, 0.522, 0.9585], ["N", 0.4239, 0.7796, 0.6979], ["Mg", 0.4596, 0.2466, 0.7902], ["N", 0.1474, 0.1754, 0.8586], ["N", 0.5008, 0.4881, 0.9601], ["O", 0.758, 0.9708, 0.7956], ["Mg", 0.826, 0.7559, 0.6698], ["In", 0.6616, 0.6554, 0.94], ["O", 0.5443, 0.892, 0.6442], ["N", 0.7895, 0.2908, 0.7554], ["N", 0.2022, 0.5253, 0.743], ["Mg", 0.4839, 0.7953, 0.7382], ["N", 0.4061, 0.1903, 0.9152], ["Mg", 0.6488, 0.9831, 0.6117], ["In", 0.0827, 0.0453, 0.6897], ["Mg", 0.0238, 0.2734, 0.6744], ["N", 0.2462, 0.8919, 0.8355], ["N", 0.6939, 0.9947, 0.9162], ["O", 0.924, 0.0905, 0.6924], ["O", 0.9371, 0.6254, 0.8039], ["O", 0.1531, 0.8654, 0.7722], ["In", 0.2228, 0.1337, 0.8933], ["In", 0.5823, 0.2427, 0.8924], ["In", 0.315, 0.5301, 0.7761], ["O", 0.9871, 0.5959, 0.745], ["O", 0.9776, 0.927, 0.8184], ["In", 0.3342, 0.8957, 0.7956], ["O", 0.6758, 0.9541, 0.7431], ["O", 0.508, 0.5086, 0.596], ["O", 0.0627, 0.1457, 0.9177], ["O", 0.5099, 0.0033, 0.9621], ["In", 0.384, 0.3981, 0.6711], ["O", 0.3371, 0.8292, 0.9182], ["In", 0.6041, 0.2647, 0.7324], ["In", 0.6788, 0.5121, 0.6198], ["Mg", 0.8376, 0.9992, 0.9432], ["O", 0.6989, 0.7725, 0.6966], ["In", 0.8448, 0.3359, 0.6195], ["O", 0.0141, 0.4992, 0.5979], ["In", 0.8209, 0.4883, 0.7723], ["Mg", 0.3473, 0.3528, 0.6132], ["N", 0.8503, 0.6707, 0.5991], ["N", 0.1429, 0.9135, 0.7073], ["In", 0.8335, 0.4917, 0.9374], ["N", 0.7866, 0.3284, 0.9084], ["O", 0.17, 0.8292, 0.598], ["O", 0.3126, 0.1449, 0.9651], ["O", 0.3597, 0.1841, 0.8241]]}, "structure_after_r2scan": {"lattice_angstrom": [[9.567, 5.524, 0.0], [-9.567, 5.524, 0.0], [0.0, 0.0, 50.047]], "sites_fractional": [["Ga", 0.9995, 0.5001, 0.5609], ["Ga", 0.1644, 0.8343, 0.5601], ["Ga", 0.9971, 0.0016, 0.5604], ["Ga", 0.1699, 0.3378, 0.5604], ["Ga", 0.3303, 0.6682, 0.562], ["Ga", 0.3264, 0.1642, 0.5609], ["Ga", 0.5014, 0.5024, 0.5593], ["Ga", 0.6628, 0.8317, 0.5594], ["Ga", 0.4954, 0.9983, 0.56], ["Ga", 0.6628, 0.3307, 0.5602], ["Ga", 0.8345, 0.6673, 0.5618], ["Ga", 0.8286, 0.1658, 0.5597], ["N", 0.1648, 0.6669, 0.5481], ["N", 0.3308, 0.9999, 0.5475], ["N", 0.1621, 0.1678, 0.5475], ["N", 0.3339, 0.5044, 0.5478], ["N", 0.496, 0.8321, 0.5476], ["N", 0.4968, 0.3319, 0.5479], ["N", 0.6679, 0.6679, 0.5473], ["N", 0.8305, 0.0001, 0.5477], ["N", 0.663, 0.1649, 0.5475], ["N", 0.8314, 0.4974, 0.5481], ["N", 0.9996, 0.8369, 0.5478], ["N", 0.9987, 0.3326, 0.5484], ["Ga", 0.1669, 0.6668, 0.509], ["Ga", 0.3329, 0.0001, 0.5087], ["Ga", 0.166, 0.1667, 0.5087], ["Ga", 0.3334, 0.5011, 0.5088], ["Ga", 0.499, 0.8328, 0.5087], ["Ga", 0.4995, 0.3329, 0.5088], ["Ga", 0.6674, 0.6668, 0.5086], ["Ga", 0.8333, 1.0, 0.5086], ["Ga", 0.666, 0.1665, 0.5085], ["Ga", 0.8332, 0.4999, 0.5091], ["Ga", 0.9998, 0.8337, 0.5089], ["Ga", 0.0001, 0.3335, 0.509], ["N", 0.0, 0.5, 0.4959], ["N", 0.1667, 0.8333, 0.4959], ["N", 0.0, 0.0, 0.4959], ["N", 0.1667, 0.3333, 0.4959], ["N", 0.3333, 0.6667, 0.4959], ["N", 0.3333, 0.1667, 0.4959], ["N", 0.5, 0.5, 0.4959], ["N", 0.6667, 0.8333, 0.4959], ["N", 0.5, 0.0, 0.4959], ["N", 0.6667, 0.3333, 0.4959], ["N", 0.8333, 0.6667, 0.4959], ["N", 0.8333, 0.1667, 0.4959], ["Ga", 0.0, 0.5, 0.4568], ["Ga", 0.1667, 0.8333, 0.4568], ["Ga", 0.0, 0.0, 0.4568], ["Ga", 0.1667, 0.3333, 0.4568], ["Ga", 0.3333, 0.6667, 0.4568], ["Ga", 0.3333, 0.1667, 0.4568], ["Ga", 0.5, 0.5, 0.4568], ["Ga", 0.6667, 0.8333, 0.4568], ["Ga", 0.5, 0.0, 0.4568], ["Ga", 0.6667, 0.3333, 0.4568], ["Ga", 0.8333, 0.6667, 0.4568], ["Ga", 0.8333, 0.1667, 0.4568], ["N", 0.1667, 0.6667, 0.444], ["N", 0.3333, 1.0, 0.444], ["N", 0.1667, 0.1667, 0.444], ["N", 0.3333, 0.5, 0.444], ["N", 0.5, 0.8333, 0.444], ["N", 0.5, 0.3333, 0.444], ["N", 0.6667, 0.6667, 0.444], ["N", 0.8333, 1.0, 0.444], ["N", 0.6667, 0.1667, 0.444], ["N", 0.8333, 0.5, 0.444], ["N", 0.0, 0.8333, 0.444], ["N", 1.0, 0.3333, 0.444], ["Ga", 0.1667, 0.6667, 0.4049], ["Ga", 0.3333, 1.0, 0.4049], ["Ga", 0.1667, 0.1667, 0.4049], ["Ga", 0.3333, 0.5, 0.4049], ["Ga", 0.5, 0.8333, 0.4049], ["Ga", 0.5, 0.3333, 0.4049], ["Ga", 0.6667, 0.6667, 0.4049], ["Ga", 0.8333, 1.0, 0.4049], ["Ga", 0.6667, 0.1667, 0.4049], ["Ga", 0.8333, 0.5, 0.4049], ["Ga", 0.0, 0.8333, 0.4049], ["Ga", 1.0, 0.3333, 0.4049], ["N", 0.0, 0.5, 0.3922], ["N", 0.1667, 0.8333, 0.3922], ["N", 0.0, 0.0, 0.3922], ["N", 0.1667, 0.3333, 0.3922], ["N", 0.3333, 0.6667, 0.3922], ["N", 0.3333, 0.1667, 0.3922], ["N", 0.5, 0.5, 0.3922], ["N", 0.6667, 0.8333, 0.3922], ["N", 0.5, 0.0, 0.3922], ["N", 0.6667, 0.3333, 0.3922], ["N", 0.8333, 0.6667, 0.3922], ["N", 0.8333, 0.1667, 0.3922], ["Ga", 0.0, 0.5, 0.353], ["Ga", 0.1667, 0.8333, 0.353], ["Ga", 0.0, 0.0, 0.353], ["Ga", 0.1667, 0.3333, 0.353], ["Ga", 0.3333, 0.6667, 0.353], ["Ga", 0.3333, 0.1667, 0.353], ["Ga", 0.5, 0.5, 0.353], ["Ga", 0.6667, 0.8333, 0.353], ["Ga", 0.5, 0.0, 0.353], ["Ga", 0.6667, 0.3333, 0.353], ["Ga", 0.8333, 0.6667, 0.353], ["Ga", 0.8333, 0.1667, 0.353], ["N", 0.1667, 0.6667, 0.3403], ["N", 0.3333, 1.0, 0.3403], ["N", 0.1667, 0.1667, 0.3403], ["N", 0.3333, 0.5, 0.3403], ["N", 0.5, 0.8333, 0.3403], ["N", 0.5, 0.3333, 0.3403], ["N", 0.6667, 0.6667, 0.3403], ["N", 0.8333, 1.0, 0.3403], ["N", 0.6667, 0.1667, 0.3403], ["N", 0.8333, 0.5, 0.3403], ["N", 0.0, 0.8333, 0.3403], ["N", 1.0, 0.3333, 0.3403], ["H", 0.3333, 1.0, 0.3199], ["H", 0.1667, 0.1667, 0.3199], ["H", 0.3333, 0.5, 0.3199], ["H", 0.5, 0.8333, 0.3199], ["H", 0.6667, 0.6667, 0.3199], ["H", 0.6667, 0.1667, 0.3199], ["H", 0.8333, 0.5, 0.3199], ["H", 0.0, 0.8333, 0.3199], ["H", 1.0, 0.3333, 0.3199], ["Ga", 0.0028, 0.5048, 0.997], ["Ga", 0.1707, 0.8337, 0.0005], ["Ga", 0.9961, 0.9951, 0.0016], ["Ga", 0.1708, 0.3379, 0.0021], ["Ga", 0.3407, 0.6716, 0.9997], ["Ga", 0.3314, 0.1627, 0.0019], ["Ga", 0.5045, 0.5009, 0.9977], ["Ga", 0.6691, 0.8323, 0.999], ["Ga", 0.5056, 0.0018, 0.9996], ["Ga", 0.6696, 0.3317, 0.9994], ["Ga", 0.831, 0.6613, 0.0033], ["Ga", 0.843, 0.1722, 0.9991], ["N", 0.1706, 0.668, 0.0122], ["N", 0.3367, 0.9985, 0.013], ["N", 0.1643, 0.1647, 0.0132], ["N", 0.3399, 0.504, 0.0128], ["N", 0.5058, 0.8367, 0.0126], ["N", 0.5014, 0.3318, 0.0123], ["N", 0.6658, 0.6663, 0.0134], ["N", 0.8332, 0.9996, 0.0129], ["N", 0.6718, 0.1674, 0.0123], ["N", 0.8351, 0.4955, 0.0132], ["N", 0.0031, 0.8319, 0.0131], ["N", 0.0053, 0.3408, 0.013], ["Ga", 0.1667, 0.6658, 0.0513], ["Ga", 0.3341, 0.9994, 0.052], ["Ga", 0.1661, 0.1666, 0.0522], ["Ga", 0.3351, 0.5013, 0.0516], ["Ga", 0.501, 0.8339, 0.0515], ["Ga", 0.5011, 0.3343, 0.0514], ["Ga", 0.6653, 0.6666, 0.0519], ["Ga", 0.8324, 0.9999, 0.0517], ["Ga", 0.6675, 0.1669, 0.0513], ["Ga", 0.8339, 0.4982, 0.0518], ["Ga", 0.0009, 0.8334, 0.0522], ["Ga", 0.0001, 0.3348, 0.0516], ["N", 0.0, 0.5, 0.0647], ["N", 0.1667, 0.8333, 0.0647], ["N", 0.0, 0.0, 0.0647], ["N", 0.1667, 0.3333, 0.0647], ["N", 0.3333, 0.6667, 0.0647], ["N", 0.3333, 0.1667, 0.0647], ["N", 0.5, 0.5, 0.0647], ["N", 0.6667, 0.8333, 0.0647], ["N", 0.5, 0.0, 0.0647], ["N", 0.6667, 0.3333, 0.0647], ["N", 0.8333, 0.6667, 0.0647], ["N", 0.8333, 0.1667, 0.0647], ["Ga", 0.0, 0.5, 0.1038], ["Ga", 0.1667, 0.8333, 0.1038], ["Ga", 0.0, 0.0, 0.1038], ["Ga", 0.1667, 0.3333, 0.1038], ["Ga", 0.3333, 0.6667, 0.1038], ["Ga", 0.3333, 0.1667, 0.1038], ["Ga", 0.5, 0.5, 0.1038], ["Ga", 0.6667, 0.8333, 0.1038], ["Ga", 0.5, 0.0, 0.1038], ["Ga", 0.6667, 0.3333, 0.1038], ["Ga", 0.8333, 0.6667, 0.1038], ["Ga", 0.8333, 0.1667, 0.1038], ["N", 0.1667, 0.6667, 0.1166], ["N", 0.3333, 1.0, 0.1166], ["N", 0.1667, 0.1667, 0.1166], ["N", 0.3333, 0.5, 0.1166], ["N", 0.5, 0.8333, 0.1166], ["N", 0.5, 0.3333, 0.1166], ["N", 0.6667, 0.6667, 0.1166], ["N", 0.8333, 1.0, 0.1166], ["N", 0.6667, 0.1667, 0.1166], ["N", 0.8333, 0.5, 0.1166], ["N", 0.0, 0.8333, 0.1166], ["N", 1.0, 0.3333, 0.1166], ["Ga", 0.1667, 0.6667, 0.1557], ["Ga", 0.3333, 1.0, 0.1557], ["Ga", 0.1667, 0.1667, 0.1557], ["Ga", 0.3333, 0.5, 0.1557], ["Ga", 0.5, 0.8333, 0.1557], ["Ga", 0.5, 0.3333, 0.1557], ["Ga", 0.6667, 0.6667, 0.1557], ["Ga", 0.8333, 1.0, 0.1557], ["Ga", 0.6667, 0.1667, 0.1557], ["Ga", 0.8333, 0.5, 0.1557], ["Ga", 0.0, 0.8333, 0.1557], ["Ga", 1.0, 0.3333, 0.1557], ["N", 0.0, 0.5, 0.1685], ["N", 0.1667, 0.8333, 0.1685], ["N", 0.0, 0.0, 0.1685], ["N", 0.1667, 0.3333, 0.1685], ["N", 0.3333, 0.6667, 0.1685], ["N", 0.3333, 0.1667, 0.1685], ["N", 0.5, 0.5, 0.1685], ["N", 0.6667, 0.8333, 0.1685], ["N", 0.5, 0.0, 0.1685], ["N", 0.6667, 0.3333, 0.1685], ["N", 0.8333, 0.6667, 0.1685], ["N", 0.8333, 0.1667, 0.1685], ["Ga", 0.0, 0.5, 0.2076], ["Ga", 0.1667, 0.8333, 0.2076], ["Ga", 0.0, 0.0, 0.2076], ["Ga", 0.1667, 0.3333, 0.2076], ["Ga", 0.3333, 0.6667, 0.2076], ["Ga", 0.3333, 0.1667, 0.2076], ["Ga", 0.5, 0.5, 0.2076], ["Ga", 0.6667, 0.8333, 0.2076], ["Ga", 0.5, 0.0, 0.2076], ["Ga", 0.6667, 0.3333, 0.2076], ["Ga", 0.8333, 0.6667, 0.2076], ["Ga", 0.8333, 0.1667, 0.2076], ["N", 0.1667, 0.6667, 0.2204], ["N", 0.3333, 1.0, 0.2204], ["N", 0.1667, 0.1667, 0.2204], ["N", 0.3333, 0.5, 0.2204], ["N", 0.5, 0.8333, 0.2204], ["N", 0.5, 0.3333, 0.2204], ["N", 0.6667, 0.6667, 0.2204], ["N", 0.8333, 1.0, 0.2204], ["N", 0.6667, 0.1667, 0.2204], ["N", 0.8333, 0.5, 0.2204], ["N", 0.0, 0.8333, 0.2204], ["N", 1.0, 0.3333, 0.2204], ["H", 0.3333, 1.0, 0.2407], ["H", 0.1667, 0.1667, 0.2407], ["H", 0.3333, 0.5, 0.2407], ["H", 0.5, 0.8333, 0.2407], ["H", 0.6667, 0.6667, 0.2407], ["H", 0.6667, 0.1667, 0.2407], ["H", 0.8333, 0.5, 0.2407], ["H", 0.0, 0.8333, 0.2407], ["H", 1.0, 0.3333, 0.2407], ["O", 0.9545, 0.5125, 0.8505], ["O", 0.2017, 0.5002, 0.9203], ["N", 0.3671, 0.5705, 0.6496], ["In", 0.8339, 0.9773, 0.8334], ["In", 0.1531, 0.9932, 0.6188], ["O", 0.5028, 0.0415, 0.8737], ["Mg", 0.9617, 0.56, 0.6737], ["N", 0.344, 0.988, 0.6459], ["O", 0.3886, 0.4158, 0.7926], ["Mg", 0.983, 0.8235, 0.7882], ["Mg", 0.1767, 0.5023, 0.6219], ["Mg", 0.5158, 0.8385, 0.9358], ["O", 0.6691, 0.4832, 0.7444], ["N", 0.0433, 0.4548, 0.6919], ["O", 0.3726, 0.8688, 0.7516], ["O", 0.1972, 0.2451, 0.6665], ["O", 0.8546, 0.9217, 0.8741], ["In", 0.555, 0.7524, 0.6688], ["In", 0.4196, 0.7089, 0.833], ["Mg", 0.8531, 0.3324, 0.8677], ["In", 0.996, 0.4149, 0.7328], ["Mg", 0.0059, 0.191, 0.6114], ["O", 0.8574, 0.7788, 0.7551], ["O", 0.1449, 0.9141, 0.8917], ["O", 0.8798, 0.6577, 0.6953], ["Mg", 0.186, 0.6978, 0.7599], ["In", 0.2948, 0.9996, 0.7387], ["O", 0.6572, 0.3166, 0.598], ["Mg", 0.1712, 0.0349, 0.8329], ["In", 0.3466, 0.0014, 0.939], ["Mg", 0.4971, 0.6638, 0.6145], ["Mg", 0.303, 0.8741, 0.8791], ["Mg", 0.1503, 0.1611, 0.9517], ["Mg", 0.7753, 0.9834, 0.7088], ["N", 0.278, 0.6763, 0.8007], ["Mg", 0.7364, 0.8521, 0.7658], ["Mg", 0.6608, 0.9986, 0.8775], ["Mg", 0.3394, 0.511, 0.9484], ["Mg", 0.6333, 0.7087, 0.8717], ["Mg", 0.5766, 0.5304, 0.7739], ["Mg", 0.1676, 0.8575, 0.6684], ["O", 0.5432, 0.6815, 0.7609], ["Mg", 0.818, 0.8287, 0.6128], ["In", 0.2513, 0.6063, 0.6979], ["Mg", 0.0053, 0.6604, 0.6153], ["In", 0.637, 0.3527, 0.673], ["O", 0.8208, 0.1593, 0.5978], ["In", 0.0237, 0.3499, 0.9425], ["O", 0.1806, 0.347, 0.5977], ["O", 0.6764, 0.8317, 0.9617], ["O", 0.3571, 0.6828, 0.9629], ["O", 0.1741, 0.837, 0.9619], ["In", 0.3299, 0.3517, 0.8363], ["O", 0.6533, 0.4411, 0.798], ["O", 0.1183, 0.6877, 0.6479], ["In", 0.122, 0.6746, 0.8317], ["In", 0.9351, 0.7897, 0.8799], ["O", 0.6568, 0.8333, 0.5966], ["O", 0.4243, 0.1989, 0.7516], ["O", 0.8245, 0.6504, 0.9672], ["Mg", 0.9863, 0.7633, 0.7286], ["Mg", 0.7012, 0.621, 0.7165], ["O", 0.9832, 0.0085, 0.5991], ["O", 0.665, 0.313, 0.8531], ["O", 0.5592, 0.4676, 0.6935], ["O", 0.6887, 0.7071, 0.6418], ["N", 0.8658, 0.1752, 0.9621], ["O", 0.277, 0.694, 0.8642], ["N", 0.4342, 0.547, 0.8543], ["In", 0.7765, 0.5124, 0.8333], ["In", 0.484, 0.9917, 0.6771], ["O", 0.1853, 0.3401, 0.965], ["O", 0.3311, 0.6736, 0.5997], ["O", 0.66, 0.3222, 0.9615], ["O", 0.0201, 0.9088, 0.6531], ["O", 0.5236, 0.677, 0.9093], ["In", 0.7057, 0.1059, 0.7756], ["O", 0.4908, 0.3459, 0.6407], ["O", 0.6135, 0.8523, 0.8487], ["O", 0.8387, 0.1513, 0.8589], ["In", 0.4719, 0.1547, 0.6188], ["N", 0.8446, 0.6862, 0.9165], ["O", 0.4915, 0.9913, 0.5973], ["N", 0.6053, 0.1848, 0.6962], ["N", 0.3112, 0.1624, 0.5982], ["O", 0.9911, 0.9841, 0.9635], ["Mg", 0.3175, 0.8299, 0.6182], ["O", 0.0058, 0.3176, 0.6381], ["In", 0.9901, 0.8124, 0.9458], ["N", 0.5349, 0.1007, 0.7953], ["O", 0.7644, 0.6554, 0.8565], ["Mg", 0.2029, 0.6775, 0.9423], ["In", 0.5068, 0.1172, 0.836], ["Mg", 0.9699, 0.1238, 0.8819], ["In", 0.6976, 0.1588, 0.9393], ["In", 0.3278, 0.5685, 0.8878], ["N", 0.8028, 0.4642, 0.6463], ["Mg", 0.4817, 0.3095, 0.9499], ["N", 0.0145, 0.5242, 0.9588], ["N", 0.4369, 0.7997, 0.6973], ["Mg", 0.4688, 0.2559, 0.7899], ["N", 0.1552, 0.1867, 0.8576], ["N", 0.4998, 0.4902, 0.9599], ["O", 0.7696, 0.9832, 0.7948], ["Mg", 0.8354, 0.7627, 0.6699], ["In", 0.6603, 0.6581, 0.9396], ["O", 0.6156, 0.9499, 0.6501], ["N", 0.8059, 0.3058, 0.7557], ["N", 0.2193, 0.5418, 0.7406], ["Mg", 0.4955, 0.8096, 0.7372], ["N", 0.409, 0.1935, 0.915], ["Mg", 0.6537, 0.9917, 0.6128], ["In", 0.1013, 0.0619, 0.6886], ["Mg", 0.0361, 0.2874, 0.6746], ["N", 0.2507, 0.8989, 0.8342], ["N", 0.6897, 0.9956, 0.9163], ["O", 0.9507, 0.1141, 0.6952], ["O", 0.9428, 0.638, 0.8034], ["O", 0.1603, 0.8764, 0.7702], ["In", 0.2294, 0.1409, 0.8921], ["In", 0.5865, 0.2469, 0.8924], ["In", 0.3247, 0.5429, 0.7748], ["O", 0.9995, 0.6079, 0.7447], ["O", 0.9848, 0.9372, 0.8176], ["In", 0.3418, 0.907, 0.7951], ["O", 0.688, 0.9687, 0.7422], ["O", 0.5021, 0.5081, 0.5965], ["O", 0.0686, 0.1496, 0.9166], ["O", 0.5072, 0.0045, 0.9622], ["In", 0.392, 0.4192, 0.6699], ["O", 0.3342, 0.8315, 0.9177], ["In", 0.6186, 0.2761, 0.7336], ["In", 0.678, 0.5159, 0.6193], ["Mg", 0.8338, 0.9997, 0.9428], ["O", 0.7201, 0.7942, 0.6967], ["In", 0.8446, 0.3394, 0.6205], ["O", 0.0122, 0.5019, 0.5981], ["In", 0.8313, 0.5025, 0.7717], ["Mg", 0.3444, 0.3444, 0.613], ["N", 0.8475, 0.6762, 0.5987], ["N", 0.1554, 0.9261, 0.7066], ["In", 0.8338, 0.4959, 0.9376], ["N", 0.7912, 0.3343, 0.9087], ["O", 0.1625, 0.83, 0.5975], ["O", 0.3118, 0.1472, 0.9649], ["O", 0.3701, 0.1936, 0.8239]]}, "definitions": "The barrier for holes is the channel's valence edge less the insulator's, and that for electrons is the insulator's conduction edge less the channel's. By our own rule, the glass's valence edge passes over one filled level for every 20 anions, which in oxides usually puts it 0.2 to 0.7 eV under the highest, and with nitrogen can put it further. Its conduction edge passes over up to as many empty levels that are spread over fewer than ten atoms.", "run_times": ["r²SCAN and HSE06 on the channel's crystal (4 atoms): 11 s on 16 vCPUs (Intel Xeon).", "melt, quench and vibrations of the glass with PET-MAD, 6 runs (129 atoms): 2,759 to 9,481 s each on 4 vCPUs (AMD EPYC).", "r²SCAN relaxation of the glass in the DFT code, with no result, 2 runs: 145 to 755 s each on 16 vCPUs (AMD EPYC).", "r²SCAN relaxation of the glass in the DFT code, 4 runs (129 atoms): 203 to 633 s each on 16 vCPUs (AMD EPYC, Intel Xeon).", "levels of the glass in the DFT code, once with HSE06 and twice with dielectric-dependent PBE0, 4 runs (129 atoms): 451 to 927 s each on 16 vCPUs (AMD EPYC, Intel Xeon).", "melt and quench of the insulator on the channel with PET-MAD, 10 runs (314 atoms): 1,053 to 3,065 s each on 16 vCPUs (AMD EPYC, Intel Xeon).", "r²SCAN relaxation of the stack in the DFT code, 10 runs (404 atoms): 424 to 1,128 s each on 16 vCPUs (AMD EPYC, Intel Xeon)."]}